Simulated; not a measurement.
{"formula": "MgIrTaO6", "space_group": "P4_2nm", "property": "lattice thermal conductivity", "of": {"temperature_K": 600}, "method": {"name": "the phonons' Boltzmann equation with three-phonon, four-phonon and isotope scattering but none by spins, and wave-like tunnelling between branches, on forces from r²SCAN", "program": "The DFT code, phono3py 4.13 and FourPhonon 1.3, with our own scripts for the force constants (and the DFT code for the ground state's spin–orbit coupling)", "known_error": "In our test of r²SCAN near 300 K on 44 crystals that are bonded in three dimensions, it lay typically 13% above single crystals' measured values and 50% above polycrystals', and one in ten was off by a factor of 2. None of those was a metal or a magnet, or held hydrogen."}, "notes": ["The crystal is taken as perfectly ordered, and any mixing of its elements on one kind of site, as in a solid solution, would usually lower the conductivity, and greatly if their masses differ widely.", "The conductivity is a mean over directions, for the perfect lattice as it is at 0 K, whether or not that survives to this temperature.", "The force constants were fitted to the forces in 40 randomly displaced supercells, with Born charges found by perturbation theory with PBEsol+U, on the crystal as relaxed in that, with a U of 2.5 eV on Ir.", "The forces are those of the antiferromagnetic state that was calculated, at 0 K. Heat that the spins carry is left out, and so is their scattering of phonons. That scattering would lower the lattice's part, above all where the spins are disordered. In our test at 300 K, MnF₂, MnO and MnTe, and NiO and Fe₂O₃ with a U, came out at 0.7 to 1.4 times their measured conductivities, but Cr₂O₃ at 3.4 times.", "The strongest bonds set the cubic forces' share, which says little of a loosely held atom.", "The carriers' medians are weighted by the heat that each mode carries, and that of the free path needn't be the product of the other two. These medians follow whichever modes still carry the heat, so more scattering can raise them.", "Branches are counted from the lowest at each wavevector.", "The phonons' mesh has 405 wavevectors, and a listed mode's share of the heat is that of all its equivalent wavevectors together. The modes nearest Γ also stand for the longer waves that the mesh misses, so their shares, and those of the lowest frequencies, depend on the mesh.", "Tunnelling between branches is in the conductivity, and is left out of the shares of the heat and of the medians.", "The heat capacity and the diffusivity too are the vibrations' alone.", "Wavevectors q are in the reciprocal axes of the conventional cell.", "The values leave out spin–orbit coupling.", "The remaining notes are on the crystal's structure and ground state.", "The magnetic orders were compared without spin–orbit coupling, which is strong on Ir, and can change which is lowest.", "r²SCAN can choose the wrong magnetic order, or give one to a crystal that really has none."], "caution": "The crystal's structure or ground state is in some doubt; see the notes after the results.", "structure": {"cell": {"a": 4.644, "c": 9.248}, "sites": [["Mg", "2a", 0, 0, 0], ["Ir", "2a", 0, 0, 0.3314], ["Ta", "2a", 0, 0, 0.6642], ["O", "4c", 0.1906, 0.1906, 0.499], ["O", "4c", 0.1993, 0.1993, 0.1725], ["O", "4c", 0.2078, 0.2078, 0.8239]], "relaxed_in": "r²SCAN", "starting_structure": "a calculated one from the Alexandria database"}, "values": {"conductivity_W_per_m_K": 4.5, "conductivity_by_axis_W_per_m_K": {"a": 4.5, "b": 4.5, "c": 4.5}, "isotopically_pure_conductivity_W_per_m_K": 4.5, "conductivity_in_100_nm_grains_W_per_m_K": 3.2, "conductivity_by_axis_within_one_100_nm_grain_W_per_m_K": {"a": 3.4, "b": 3.4, "c": 3.0}, "frequency_below_which_heat_is_carried_in_100_nm_grains_cm-1": {"50%": 73, "90%": 214}, "percent_of_heat_by_the_lowest_three_branches_in_100_nm_grains": 62, "lattice_thermal_diffusivity_mm2_per_s": 1.3, "isochoric_heat_capacity_MJ_per_m3_K": 3.43, "heat_carriers": {"median_free_path_nm": null, "median_speed_km_per_s": 3.1, "median_lifetime_ps": null, "percent_of_heat_capacity_that_carries_half_the_heat": null}, "frequency_below_which_heat_is_carried_cm-1": {"50%": 57, "90%": 178}, "percent_of_heat_by_frequency_cm-1": {"0 to 50": 40, "50 to 100": 35, "100 to 150": 13, "150 to 200": 4, "200 to 250": 2, "250 to 300": 1, "over 300": 4}, "percent_of_heat_by_branch": {"1": 33, "2": 19, "3": 21, "4": 3, "5": 8, "6": 2, "7 to 54": 14}, "modes_that_carry_the_most_heat": [{"branch": 1, "at": "q = (1/9, 0, 0)", "equivalent_wavevectors": 4, "frequency_cm-1": 27, "speed_km_per_s": 3.3, "lifetime_ps": null, "percent_of_heat": null}, {"branch": 3, "at": "q = (1/9, 0, 1/5)", "equivalent_wavevectors": 8, "frequency_cm-1": 66, "speed_km_per_s": 5.8, "lifetime_ps": null, "percent_of_heat": null}, {"branch": 3, "at": "q = (1/9, 0, 0)", "equivalent_wavevectors": 4, "frequency_cm-1": 45, "speed_km_per_s": 5.4, "lifetime_ps": null, "percent_of_heat": null}, {"branch": 1, "at": "q = (1/9, 0, 1/5)", "equivalent_wavevectors": 8, "frequency_cm-1": 34, "speed_km_per_s": 3.0, "lifetime_ps": null, "percent_of_heat": null}, {"branch": 2, "at": "q = (0, 0, 1/5)", "equivalent_wavevectors": 2, "frequency_cm-1": 26, "speed_km_per_s": 3.4, "lifetime_ps": null, "percent_of_heat": null}, {"branch": 1, "at": "q = (0, 0, 1/5)", "equivalent_wavevectors": 2, "frequency_cm-1": 26, "speed_km_per_s": 3.4, "lifetime_ps": null, "percent_of_heat": null}, {"branch": 1, "at": "q = (1/9, 1/9, 1/5)", "equivalent_wavevectors": 8, "frequency_cm-1": 35, "speed_km_per_s": 2.8, "lifetime_ps": null, "percent_of_heat": null}, {"branch": 1, "at": "q = (1/9, 1/9, 0)", "equivalent_wavevectors": 4, "frequency_cm-1": 24, "speed_km_per_s": 2.2, "lifetime_ps": null, "percent_of_heat": null}], "heat_capacity_weighted_anharmonic_linewidth_percent_of_frequency": 3.9, "cubic_forces_at_classical_thermal_displacements_percent_of_harmonic": 21, "four_phonon_percent_of_heat_carrying_phonons_scattering": 9, "tunnelling_percent_of_conductivity": 12}, "ground_state": {"method": "r²SCAN", "program": "The DFT code, and the DFT code for spin–orbit coupling, in r²SCAN's locally collinear form", "energy_above_hull_meV_per_atom": 75, "magnetic_order": "antiferromagnetic"}, "notes_on_the_results": {"notes": ["In a piezoelectric crystal single modes' lifetimes are sensitive to the dynamical quadrupoles, which are left out. So the listed modes have no lifetimes or shares of the heat, and only the speed is given for the carriers.", "The conductivity would be 9% higher without four-phonon scattering, and unchanged in the relaxation-time approximation.", "Our own correction for the longest sound waves, which phono3py's mesh samples poorly, gives 15% of the conductivity.", "The grains' walls are taken to scatter every phonon. The conductivity in grains includes 0.56 W/(m K) of tunnelling, which was calculated again with the walls' scattering added to the modes' widths. The values by axis within one grain include tunnelling.", "Tunnelling isn't calculated again for the mean values without four-phonon scattering and with one isotope of each element, but is held at 0.56 W/(m K).", "By the fitted force constants, the lowest optical mode at Γ is 78 cm⁻¹, moving the atoms mostly perpendicular to c, with 67% of its kinetic energy on Ta and 27% on Ir; and the lowest mode of the waves that double the cell, at Z, is 56 cm⁻¹, moving the atoms mostly perpendicular to c, with 50% of its kinetic energy on Ta, 35% on Ir and 12% on O. A mode can be low because its atoms are heavy, so these shares needn't show which atom is held most loosely.", "A separate calculation of its harmonic spectrum, by frozen waves, found no imaginary mode at its own wavevectors.", "The remaining notes are on the crystal's structure and ground state.", "Without a U, the gap in r²SCAN of a compound with moments on an open d shell can be several times too narrow.", "By the formula's charges, its Ir has four 5d electrons, and in an octahedron spin–orbit coupling usually leaves such an ion with no moment (J = 0). So the real crystal may well have no moments on Ir, and no order of them. In our tests K₂OsBr₆ and Ba₂YIrO₆ kept their moments even with the coupling, though both are really non-magnetic (Warzanowski et al., doi:10.1103/PhysRevB.108.125120, 2023; and Hammerath et al., arXiv:1707.06027, 2017).", "The two runs' gaps are 0.45 eV with the coupling and 0.45 eV without it. The gap with the coupling is given as it stands, so its difference from the ground state's own gap includes the change of PAW data.", "With spin–orbit coupling, Ir's spin density can point many ways within each atom, and r²SCAN has no unique form for that. The run with it takes the locally collinear form, which follows the spin's direction at each point. The gap and Ir's spin can depend strongly on that choice, and on the code. The projected form, which is the DFT code's default and takes only the spin along one axis, tends to give narrower gaps, and the multicollinear form wider ones. None is known to be the most accurate."]}, "run_times": {"this_property": ["Drawing of randomly displaced supercells: 4 s on 4 vCPUs (Intel Xeon).", "r²SCAN single point, 42 runs (spin-polarised): from 71 s (108 atoms, 18 k-points) to 9.9 min (180 atoms, 16 k-points) on 16 vCPUs, summing to 3.3 h.", "r²SCAN single point, 2 runs (180 atoms, 48 k-points, spin-polarised): 11 to 13 min each on 32 vCPUs (AMD EPYC).", "PBEsol+U single point, 2 runs (36 atoms, 32 k-points, spin-polarised): 15 to 16 s each on 4 vCPUs (AMD EPYC).", "PBEsol+U single point, 2 runs (36 atoms, spin-polarised): 19 s (128 k-points) and 34 s (100 k-points) on 16 vCPUs (Intel Xeon).", "PBEsol+U search for the lowest filling of the orbitals (36 atoms, 9 k-points, spin-polarised, light settings): 25 s on 4 vCPUs (AMD EPYC).", "PBEsol+U relaxation (36 atoms, 75 k-points, spin-polarised, 6 steps): 20 s on 16 vCPUs (AMD EPYC).", "PBEsol+U single point with band energies, 2 runs (36 atoms, 100 k-points, spin-polarised): 44 s (bands at 35 k-points) and 50 s (bands at 11 k-points) on 16 vCPUs (Intel Xeon).", "PBEsol+U DFPT permittivity and Born charges with their ground state (36 atoms, 100 k-points, further k-points of its own for the field's response, spin-polarised): 2.7 min on 16 vCPUs (Intel Xeon).", "phono3py and FourPhonon, phonon Boltzmann transport with three-phonon scattering and randomly sampled four-phonon processes, after a fit of force constants to given forces (18 atoms, 405 three-phonon q-points): 2.9 min on 16 vCPUs (Intel Xeon).", "Together these used 67 vCPU-hours."]}}